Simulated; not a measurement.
{"formula": "Y3Ag4Zn2", "space_group": "Amm2", "property": "relaxed structure and formation energy", "method": {"name": "r²SCAN", "program": "dft", "known_error": "On alloys and other crystals with few anions or none in our tests, it missed measured formation enthalpies by 0.05 eV per atom and volumes by 1.5% on average. Its competing phases and elements may have used any of our builds. Put on one zero, their energies agreed within 0.13 meV per atom in nine of ten, but about one magnetic run in fifty ended in another state."}, "notes": ["A learned potential took the relaxation's first steps, and DFT finished it. No distortion of lower symmetry was looked for, except any that an order of spins or orbitals brings, so the crystal may be unstable against one.", "The hull is built from a list of measured and predicted phases of these elements, in the same method. Most of those were relaxed by a learned potential and then loosely by DFT, which in a few left the potential's cell as it was.", "In our tests the cohesive energies of 22 transition metals missed by 0.4 eV per atom on average, and a compound carries its elements' errors in proportion.", "The states at the Fermi level are averaged over about 0.1 eV.", "A label such as Y1 counts that element's sites, in the structure's order.", "The formation energy is relative to hcp Y (ferromagnetic in r²SCAN, unlike the real metal; the moments lower that metal by about 40 meV per Y atom), fcc Ag and hcp Zn.", "Our list of phases has no other structure of this formula, so none was compared."], "values": {"formation_energy_eV_per_atom": -0.309, "energy_above_hull_meV_per_atom": 52, "cohesive_energy_eV_per_atom": 3.28, "band_gap_eV": 0.0, "states_at_fermi_level_per_eV_per_atom": 0.68, "unenhanced_sommerfeld_coefficient_mJ_per_K2_per_mol_of_atoms": 1.59, "density_g_per_cm3": 7.22, "volume_Å3_per_atom": 21.18, "magnetic_order": "none", "dimensions_of_bonding": 3, "is_polar": true, "nearest_neighbours_Å": {"Ag–Zn": 2.69, "Ag–Ag": 2.84, "Y–Ag": 2.97}, "neighbours": {"Y1": "7 Ag (1 at 2.97, 4 at 3.01 and 2 at 3.22 Å) and 4 Zn at 3.31 Å", "Y2": "7 Ag at 2.98 to 3.26 Å and 4 Zn (2 at 3.21 and 2 at 3.34 Å)", "Ag1": "4 Zn at 2.69 Å, 2 Ag at 2.84 Å and 3 Y (1 at 2.97 and 2 at 3.07 Å)", "Ag2": "4 Ag (2 at 2.84 and 2 at 2.89 Å), 6 Y (2 at 3.22 and 4 at 3.26 Å) and 2 Zn at 3.34 Å", "Ag3": "2 Zn at 2.79 and 2.82 Å, 1 Ag at 2.89 Å and 6 Y (2 at 2.98, 2 at 3.01 and 2 at 3.03 Å)", "Zn": "5 Ag (4 at 2.69 to 2.82 and 1 at 3.34 Å), 6 Y (2 at 3.21, 2 at 3.31 and 2 at 3.34 Å) and 1 Zn at 3.27 Å"}, "shortest_distances_of_other_pairs_Å": {"Y–Y": 3.91}, "lowest_mixture_of_other_formulas": [{"formula": "YAg2", "space_group": "I4/mmm", "share_of_atoms": 0.667, "formation_energy_eV_per_atom": -0.315, "structure_is_from": "the Materials Project"}, {"formula": "YZn2", "space_group": "Imma", "share_of_atoms": 0.333, "formation_energy_eV_per_atom": -0.453, "structure_is_by_analogy": true}], "energy_above_that_mixture_meV_per_atom": 52}, "structure": {"cell": {"a": 3.921, "b": 12.844, "c": 7.569}, "sites": [["Y", "2a", 0, 0, 0], ["Y", "4d", 0, 0.2008, 0.3884], ["Ag", "2a", 0, 0, 0.608], ["Ag", "2b", 0.5, 0, 0.3371], ["Ag", "4e", 0.5, 0.1704, 0.0879], ["Zn", "4e", 0.5, 0.1271, 0.7224]], "relaxed_in": "r²SCAN", "before_relaxation": {"source": "a guess, made by putting other elements into another crystal's structure, and relaxing or resizing it with learned potentials", "space_group": "Amm2", "cell": {"a": 3.791, "b": 13.04, "c": 7.697}, "sites": [["Y", "2a", 0, 0, 0], ["Y", "4d", 0, 0.2004, 0.3958], ["Ag", "2a", 0, 0, 0.6099], ["Ag", "2b", 0.5, 0, 0.3343], ["Ag", "4e", 0.5, 0.1692, 0.0958], ["Zn", "4e", 0.5, 0.1312, 0.7311]]}}, "notes_on_the_results": {"notes": ["The relaxed crystal is itself among the listed phases, one built by analogy with a form of Y₃Au₄Zn₂.", "No lower state came from starting with parallel or opposed spins."]}, "run_times": {"relaxation_and_ground_state": ["The learned potential PET-MAD, first guess at the structure, which DFT may not use (9 atoms): 13 s on 4 vCPUs (AMD EPYC).", "r²SCAN single point, 10 runs (9 atoms): from 12 s (168 k-points, light settings) to 37 s (168 k-points, spin-polarised, light settings) on 4 vCPUs (AMD EPYC), summing to 3.9 min.", "r²SCAN single point, 3 runs (18 atoms, spin-polarised, light settings): from 20 s to 22 s (both of those: 96 k-points) on 16 vCPUs (AMD EPYC), summing to 64 s.", "r²SCAN relaxation (9 atoms, 224 k-points, 5 steps): 14 s on 16 vCPUs (AMD EPYC).", "r²SCAN single point with band energies (9 atoms, 210 k-points, bands at 211 k-points): 16 s on 16 vCPUs (AMD EPYC).", "Together these used 41 vCPU-minutes."]}}